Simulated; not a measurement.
{"series": "A molecule breaks one of a surface atom's bonds (the etchant: F₂; the proton's relay: none; the surface: Ge(110), with one H on each top Ge atom; the site: 1; the atom's end groups: F; the atom's bonds to the solid: 3; the kind of bond: one to the solid)", "what_changes": "the bond", "about": "These values are gathered from the members' own records, and the series may have further members that aren't given here. A pair of members is compared in the methods that have both. The methods disagree on it if two put it in opposite orders, each by more than any stated margin, and it's otherwise too close to tell if one is within that margin. Signs are counted likewise. A percentage is null where the mean size is within the margin. Agreement between methods doesn't show that they're right.", "quantities": [{"quantity": "the reaction energy, in eV", "methods_and_checks": [{"for": ["to *Ge (a back bond)"], "about": "Plane-wave PAW DFT on slabs in VASP 6.6.1, with no zero-point terms. A learned potential proposed the structures, r²SCAN+rVV10 converged them, and any other method is a single point on those. Where 17 saddles from the same search were set against experiments, mostly for small molecules on silicon and metals, r²SCAN+rVV10's energy from the gas was off by 0.38 eV on average (70% of their mean size), and too low in 16. Against seven measured activation energies of eliminations from silanes, halodisilanes and germanes in the gas, r²SCAN+rVV10 with zero-point terms was off by 0.18 eV on average (8%), and missed our mark on the changes between like reactions (0.28 eV off, or about 100% of their mean size). On those molecules ωB97M-V (7%) and CCSD(T) (5%) met our marks. The highest step of one atom's removal didn't predict the measured activation energies of eight whole etches of Si and SiO₂, and missed our mark. Three of those, all by halogens or their atoms, had a stage for which no path to a stable product was found, and the other five were off by 0.8 eV on average (about 80%). These checks, and any counts of repeated searches, are from calculations in our DFT code, another code. The quickest 26 of 28 steps that were searched afresh in both codes had the same sort of outcome, though in one a search found only a part of the path. Their r²SCAN+rVV10 barriers and other energies differed by a mean 0.018 eV (under 2%), and by at most 0.05 eV but for two reaction energies (0.13 and 0.28 eV), whose searches probably found different products. The other 2 weren't compared. RPBE has no dispersion term, so can put a state that dispersion binds, as it does a large adsorbed molecule, far too high. The methods' agreement is therefore also counted without it."}, {"for": ["to *GeH (a chain bond)"], "about": "Plane-wave PAW DFT on slabs in VASP 6.6.1, with no zero-point terms. A learned potential proposed the structures, r²SCAN+rVV10 converged them, and any other method is a single point on those. Where 17 saddles from the same search were set against experiments, mostly for small molecules on silicon and metals, r²SCAN+rVV10's energy from the gas was off by 0.38 eV on average (70% of their mean size), and too low in 16. Against seven measured activation energies of eliminations from silanes, halodisilanes and germanes in the gas, r²SCAN+rVV10 with zero-point terms was off by 0.18 eV on average (8%), and missed our mark on the changes between like reactions (0.28 eV off, or about 100% of their mean size). On those molecules ωB97M-V (7%) and CCSD(T) (5%) met our marks. The highest step of one atom's removal didn't predict the measured activation energies of eight whole etches of Si and SiO₂, and missed our mark. Three of those, all by halogens or their atoms, had a stage for which no path to a stable product was found, and the other five were off by 0.8 eV on average (about 80%). These checks, and any counts of repeated searches, are from calculations in our DFT code, another code. The quickest 26 of 28 steps that were searched afresh in both codes had the same sort of outcome, though in one a search found only a part of the path. Their r²SCAN+rVV10 barriers and other energies differed by a mean 0.018 eV (under 2%), and by at most 0.05 eV but for two reaction energies (0.13 and 0.28 eV), whose searches probably found different products. The other 2 weren't compared. RPBE has no dispersion term, so can put a state that dispersion binds, as it does a large adsorbed molecule, far too high. The methods' agreement is therefore also counted without it. A value “on a cluster” is a hybrid's on the slab, corrected to the named method on a cluster that is cut from it, and so isn't independent of that hybrid's."}], "members": [{"member": "to *Ge (a back bond)", "note": "Its own record lists a doubt. A search for the etchant's first reaction there has a record of its own. In the surface after the step F86 lies 2.0 Å under Ge49, where it may not get directly from the gas.", "r²SCAN+rVV10": -6.17, "HSE06-D3(BJ)": -5.93, "rev-vdW-DF2": -5.91, "RPBE": -5.56}, {"member": "to *GeH (a chain bond)", "note": "Its own record lists a doubt. A search for the etchant's first reaction there has a record of its own.", "r²SCAN+rVV10": -5.72, "HSE06-D3(BJ)": -5.45, "rev-vdW-DF2": -5.38, "RPBE": -4.7, "ωB97M-V on a cluster": -5.73}], "agreement": {"margin": 0.03, "all methods but RPBE and ωB97M-V on a cluster": {"on_each_member's_sign": {"agree": 2, "disagree": 0}, "on_each_pair's_order": {"agree": 1, "disagree": 0}}, "all methods": {"on_each_member's_sign": {"agree": 2, "disagree": 0}, "on_each_pair's_order": {"agree": 1, "disagree": 0}}, "HSE06-D3(BJ) against r²SCAN+rVV10": {"on_each_member's_sign": {"agree": 2, "disagree": 0}, "on_each_pair's_order": {"agree": 1, "disagree": 0}, "mean_difference": 0.255, "mean_absolute_difference_as_percent_of_the_mean_size": 4.3, "mean_absolute_difference_in_changes_between_members_as_percent_of_their_mean_size": 6.7}, "rev-vdW-DF2 against r²SCAN+rVV10": {"on_each_member's_sign": {"agree": 2, "disagree": 0}, "on_each_pair's_order": {"agree": 1, "disagree": 0}, "mean_difference": 0.3, "mean_absolute_difference_as_percent_of_the_mean_size": 5.0, "mean_absolute_difference_in_changes_between_members_as_percent_of_their_mean_size": 17.8}, "RPBE against r²SCAN+rVV10": {"on_each_member's_sign": {"agree": 2, "disagree": 0}, "on_each_pair's_order": {"agree": 1, "disagree": 0}, "mean_difference": 0.815, "mean_absolute_difference_as_percent_of_the_mean_size": 13.7, "mean_absolute_difference_in_changes_between_members_as_percent_of_their_mean_size": 91.1}}}]}